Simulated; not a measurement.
{"formula": "Ca2Zn6Si3", "space_group": "P-62m", "property": "optical response and colour of a metal", "method": {"name": "r²SCAN", "program": "dft", "known_error": "In our tests on 21 metals, its reflectance near 633 nm missed the measured one by 4 percentage points in the median, but by 19 to 28 in copper, TiN and AuAl₂, and in an earlier test by 38 in VN."}, "notes": ["The spectrum is that of independent particles, without local fields or spin–orbit coupling. The free electrons' damping isn't calculated, but taken as 0.1 eV. The transitions between bands are smeared by 0.1 eV, and their lifetimes, which would smooth peaks and dips, are left out.", "A reflectance is a flat surface's at normal incidence, and the colour is that of its mirror reflection in daylight. They and ε are means over polarisations. The film is free-standing and has that mean ε, and the sunlight is AM1.5G. The sphere is far smaller than the wavelength, and a value for a range is a mean over photon energy.", "The lowest plasmon is taken as the first energy at which ε₁ rises through zero with an ε₂ under 2, or under 5 if that zero is sharp. The strongest peak of energy loss can lie far higher. Over 8 eV ε₁ often grazes zero, so the plasmon can be many eV wide, and another zero could have counted. Its energy hasn't been tested against measurement."], "values": {"unscreened_plasma_energy_of_free_electrons_eV": 3.14, "least_unscreened_plasma_energy_over_polarisations_eV": 2.27, "polarisation_of_plasmon_and_onset": "along c", "lowest_plasmon_eV": 13.63, "interband_onset_eV": 0.38, "reflectance_percent": {"450 nm": 57, "550 nm": 52, "633 nm": 48, "650 nm": 47}, "permittivity_at_633_nm": {"ε1": 20, "ε2": 17}, "interband_ε2": {"0.5 eV": 11, "0.75 eV": 22, "1 eV": 21, "1.25 eV": 12, "1.5 eV": 11, "2 eV": 19, "3 eV": 28, "5 eV": 7.0}, "colour_CIELAB": {"L*": 77, "a*": 0, "b*": -5, "C*": 5}, "sunlight_absorbed_by_an_opaque_piece_percent": 51, "daylight_through_a_10_nm_film_percent": 18, "width_of_hyperbolic_range_eV": 0.11, "absorption_of_a_small_sphere_in_water_um2_per_um3": {"400 to 700 nm": 7.5, "700 to 1350 nm": 4.8}, "mean_interband_ε2_from_800_to_2500_nm": 16}, "structure": {"cell": {"a": 7.458, "c": 4.103}, "sites": [["Ca", "2c", "1/3", "2/3", 0], ["Zn", "3f", 0.1919, 0, 0], ["Zn", "3g", 0.6963, 0, 0.5], ["Si", "3g", 0.3642, 0, 0.5]], "relaxed_in": "r²SCAN", "starting_structure": "a calculated one, made by putting other elements into a structure from the Materials Project or the Crystallography Open Database and relaxing it with the learned potential PET-OMat"}, "ground_state": {"method": "r²SCAN", "program": "dft", "energy_above_hull_meV_per_atom": 6, "magnetic_order": "none"}, "notes_on_the_results": {"notes": ["The free electrons' plasma energy is 3.14 eV (2.3 across c and 4.4 along c). The plasmon is given for light polarised along c, where the crystal conducts best. That polarisation's ε₁ first rises through zero at 0.99 eV, but with an ε₂ of 14 that is too damped to count as a plasmon. The lowest zero that is sharp, or has little loss, is the plasmon at 13.63 eV.", "Up to 8 eV, the mean ε₂ of the transitions between bands has local peaks of 27 at 0.9 eV and 31 at 2.8 eV. For light polarised along c, the ε₂ of the transitions between bands first reaches 1 at 0.38 eV. A clear window, in which it stays under 1 just above the plasmon, is looked for only where the plasmon lies under 5 eV.", "At 633 nm, depending on the polarisation, it reflects 50% across c and 44% along c, a contrast of 6 points.", "Between 0.5 and 5 eV, a small sphere of it in water absorbs with its most prominent peak at 1.12 eV, where its cross-section for each volume is 6.4 μm² per μm³ and ε is 4.2 + 12i for the polarisation that absorbs most. By 5 eV that cross-section has risen further, to 66. The sphere's plasmon needs ε₁ near −3.5 and a small ε₂.", "From 0.54 eV to 0.65 eV the crystal is hyperbolic: ε₁ is negative for one polarisation and positive for another, and in both larger in size than ε₂. The loss matters least at 0.60 eV, where ε is 23 + 21i across c and −23 + 14i along c. Its lower end is set by the positive ε₁, and just beyond it ε is 19 + 19i across c. Its upper end is set by the negative ε₁, and just beyond it ε is −14 + 15i along c."]}, "run_times": {"this_property": ["r²SCAN single point with independent-particle optics (11 atoms, 396 k-points, 122 bands, k·p interpolation between the k-points): 92 s on 4 vCPUs (AMD EPYC)."]}}